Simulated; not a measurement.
{"formula": "NaIO4", "space_group": "I4_1/a", "property": "large polarons", "method": {"name": "r²SCAN, by Fröhlich's model and Feynman's solution of it, from the band masses, the Born charges and the vibrations at Γ", "program": "dft", "known_error": "In our tests on six simple semiconductors and halides, the electrons' coupling lay within 20% of the value that follows from measurements in five (listed by Devreese, arXiv:cond-mat/0004497) and was half of it in CuCl (whose measured phonon we took from memory), and holes, edges of d or f bands and compounds of Pb, Bi or Po weren't tested."}, "notes": ["Spin–orbit coupling is left out. Where an edge is made of the levels of I, other than s levels, it can change that carrier's mass severalfold, and the other values change with the mass.", "Masses are in electron masses, at the polar phonons' energy from each band edge, and α is the Fröhlich coupling. The model leaves out short-range forces, which can trap a carrier whatever its α.", "Here k is in the reciprocal vectors of the cell that is given.", "The remaining notes are on the crystal's structure and ground state.", "The gap in r²SCAN is typically 20 to 30% too narrow, by our tests."], "structure": {"origin_choice": 2, "cell": {"a": 5.32, "c": 11.828}, "sites": [["Na", "4a", 0, 0.25, 0.125], ["I", "4b", 0, 0.25, 0.625], ["O", "16f", 0.1519, 0.0138, 0.7066]], "relaxed_in": "r²SCAN", "starting_structure": "a measured one from the Crystallography Open Database"}, "values": {"electron_frohlich_coupling": 3.03, "electron_polaron_binding_meV": 126, "electron_polaron_mass_m_e": 1.1, "hole_frohlich_coupling": null, "hole_polaron_binding_meV": null, "hole_polaron_mass_m_e": null, "mean_longitudinal_polar_phonon_meV": 40}, "ground_state": {"method": "r²SCAN", "program": "dft", "energy_above_hull_meV_per_atom": 111, "magnetic_order": "none"}, "notes_on_the_results": {"notes": ["ε∞ is 2.98 and ε₀ is 8.12, and 1/ε∞ − 1/ε₀, as a mean over directions, is 0.212. The longitudinal polar modes that screen most lie between 21 and 108 meV. One mean stands for them only roughly.", "Electrons, at Γ: the conductivity mass is 0.56, and α uses ⟨√m⟩² = 0.56. Summed over the polar modes, α is 3.03, and with a mean phonon of 40 meV the length √(ħ/2mω) is 13.1 Å. The polaron is bound by 126 meV, and its mass is 1.1.", "Holes, at the zone-boundary point k = (0, 0, 1): the conductivity mass is 2.8, and α uses ⟨√m⟩² = 8.4, over 2 bands. Summed over the polar modes, α is 11.67, and with a mean phonon of 40 meV the length √(ħ/2mω) is 3.4 Å. The polaron is bound by 698 meV, and its mass is 170. With the band's anisotropy, the coupling is taken to add to the polaron's mass as α = 8.96 would in a round band. The bands' mixing, which is left out, would make the polaron heavier. By direction and band, the masses run from about 3.7 to 41 or more, so one mass stands for them only roughly. The polaron's binding and mass are unsure, since so strongly coupled a carrier may well trap itself and hop, which a large polaron's model doesn't describe. None of these numbers for the holes counts as a value, since their band is so far from a parabola that the fitted conductivity mass may be far too light, and since in r²SCAN another valley at a point near k = (0.1, 0.17, 0.31), or a flat stretch of the band, lies within 0.05 eV of their edge, and the model leaves that out."]}, "run_times": {"this_property": ["r²SCAN DFPT Γ-point phonons, permittivity and Born charges with their ground state (12 atoms, 5×5×5 k-mesh, further k-points of its own for the field's response): 39 s on 16 vCPUs (Intel Xeon).", "r²SCAN single point with band energies, 4 runs (12 atoms, 75 k-points): from 11 s (bands at 15 k-points) to 20 s (bands at 49 k-points) on 4 vCPUs (Intel Xeon), summing to 61 s.", "Together these used 14 vCPU-minutes."]}}